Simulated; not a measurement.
{"formula": "CsGaVF6", "space_group": "P312", "property": "orbital make-up of the electronic states", "method": {"name": "r²SCAN+U (U = 1 eV on V), with Löwdin's projections of the states", "program": "our DFT code", "known_error": "In our tests on eleven compounds of Cr to Ni, VASP's U, which acts on other orbitals than our DFT code's, gave the d states 1 to 9 points more of the valence edge, in one made the lowest empty state another band's, and moved the d states' centre up by up to 0.4 eV and the anion's p down by up to 0.6 in the five where those were compared, while another choice of orbitals often changes a share by 10 to 60% of itself."}, "notes": ["Our DFT code projects the states on free atoms' orbitals, made orthogonal by Löwdin's method, and our own script averages over energy, so counts and shares are approximate.", "A shell's centre is the mean energy of the middle 80% of its filled states, over all its element's atoms, and its marks are the means around their 10% and 90% points. Its count includes its share of the bonds, so a formally empty shell has one too.", "What a shell has below the lowest energy that is counted, as in the 2s bands of N, O and F, is left out, so its count can be short.", "Energies are from the valence-band top, and states are counted down to −12 eV, or −17 for Cs 5p and Ga 4s. A shell may have gaps between its marks, so its centre is a mean and needn't be a level. Weight in a distant band can pull a mark far out, and the centre too.", "The U lowers the filled states of the shell that it acts on and raises the empty ones, so these figures depend on its size.", "The shares of the highest filled and the lowest empty state are means over any states that are degenerate with them. Those within 0.3 eV can differ, since a flatter band nearby can outweigh that state.", "The empty d shell of Cs isn't projected on, so the other atoms' shares take in part of that weight.", "These states are calculated without spin–orbit coupling, which would split Cs 5p.", "The remaining notes are on the crystal's structure and ground state.", "In our tests on five chlorides and bromides, the gap in r²SCAN with a U was up to 1.5 eV too narrow. We have tested no fluoride, whose gap may be several eV too narrow.", "r²SCAN+U can choose the wrong magnetic order, or give one to a crystal that really has none."], "caution": "Some of these results are doubtful; see the notes after them.", "structure": {"cell": {"a": 5.374, "c": 6.5}, "sites": [["Cs", "1a", 0, 0, 0], ["Ga", "1d", "1/3", "2/3", 0.5], ["V", "1f", "2/3", "1/3", 0.5], ["F", "6l", 0.0262, 0.3895, 0.3357]], "relaxed_in": "r²SCAN+U (U = 1 eV on V)", "starting_structure": "a calculated one from the Alexandria database"}, "values": {"filled_shells": {"Cs 5p": {"electrons_per_atom": 6.0, "centre_eV": -8.58, "lower_mark_eV": -8.9, "upper_mark_eV": -7.0}, "Ga 4s": {"electrons_per_atom": 0.4, "centre_eV": -9.32, "lower_mark_eV": -9.5, "upper_mark_eV": -8.0}, "Ga 4p": {"electrons_per_atom": 0.5, "centre_eV": -7.46, "lower_mark_eV": -7.8, "upper_mark_eV": -6.8}, "V 3d": {"electrons_per_atom": 3.4, "centre_eV": -0.67, "lower_mark_eV": -6.3, "upper_mark_eV": 0.0}, "F 2p": {"electrons_per_atom": 5.6, "centre_eV": -6.09, "lower_mark_eV": -7.9, "upper_mark_eV": -5.2}}, "shares_within_0.3_eV_of_the_valence_band_top_percent": {"V 3d": 92, "F 2p": 7, "the rest": 1}, "shares_within_0.3_eV_of_the_conduction_band_bottom_percent": {"Ga 4s": 12, "F 2p": 5, "V 3d": 2, "Ga 4p": 1, "the rest": 80}, "shares_of_the_highest_filled_state_percent": {"V 3d": 92, "F 2p": 8}, "shares_of_the_lowest_empty_state_percent": {"Ga 4s": 10, "F 2p": 4, "V 3d": 2, "the rest": 83}}, "ground_state": {"method": "r²SCAN+U", "program": "our DFT code", "energy_above_hull_meV_per_atom": 32, "magnetic_order": "antiferromagnetic", "kind_of_order_is_decided_in_this_method": false}, "notes_on_the_results": {"notes": ["The highest energy at which Cs 5p holds most of the states is −8.33 eV, and the next band begins 0.60 eV above that.", "The rest of the states lies in shells that aren't named, such as most elements' outer s, or in no orbital, as between the atoms. At the conduction-band bottom it is so large that the named shells are a poor description. Most metals' empty p shells aren't projected on, so their neighbours' counts and shares take in part of that weight.", "The remaining notes are on the crystal's structure and ground state.", "The magnetic order is undecided, since the lowest states are too close to rank with confidence.", "The gap depends on the order: in r²SCAN+U and on the same k-points, another state, with a net moment of 3.0 μB per formula unit, has a gap that is 0.06 eV narrower."]}, "run_times": {"this_property": ["Our DFT code, r²SCAN+U single point with density of states (18 atoms, 60 k-points, 594-point k-mesh for the density of states, spin-polarised): 5.1 min on 16 vCPUs (Intel Xeon)."]}}